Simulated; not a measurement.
{"formula": "AgCuHgSiS4", "space_group": "I-4", "property": "point defect", "of": {"defect": "Al on Si's site"}, "method": {"name": "DD-RSH-CAM supercell at one k-point, with the atoms held where r²SCAN left them after a search in PBEsol, and corrected for its size", "program": "VASP 6.6.1, with our DFT code for the band gap and the permittivities, and pydefect 0.10.1 for the correction", "known_error": "Four deep acceptors' levels were 0.4 to 1.2 eV deeper than measured."}, "notes": ["Charges from +1 to −1 were calculated, in a supercell of 48 atoms whose images lie 10.3 Å apart. There, at one mean-value k-point, away from Γ, VASP relaxed nine defect structures with PBEsol, and then, with r²SCAN, the best at each charge that the defect held. A relaxation stops, often at its first step in the second functional, once it is predicted to gain under 4 meV more in the first or 8 meV in the second, and that gain is counted. One that runs out of steps may have up to 50 meV left. The size correction (after Kumagai and Oba) uses a static permittivity of 10.4 to 15.5 by axis.", "Only the nearest neighbours are listed, so longer bonds may be left out.", "The remaining notes are on the crystal's structure and ground state.", "r²SCAN puts Cu's and Ag's filled d levels too high, so such a compound's gap is typically 0.6 to 1.1 eV too narrow, and can close."], "caution": "Some of these results are doubtful; see the notes after them.", "values": {"host_band_gap_eV": 1.9, "stable_charges": [0, -1], "transition_levels": [{"charges": "0/-1", "above_valence_band_eV": 0.9, "below_conduction_band_eV": 1.0}]}, "structure": {"cell": {"a": 5.574, "c": 10.657}, "sites": [["Ag", "2a", 0, 0, 0], ["Cu", "2b", 0, 0, 0.5], ["Hg", "2c", 0, 0.5, 0.25], ["Si", "2d", 0, 0.5, 0.75], ["S", "8g", 0.197, 0.2662, 0.6277]], "relaxed_in": "r²SCAN", "starting_structure": "a calculated one from the Open Quantum Materials Database"}, "ground_state": {"method": "r²SCAN", "program": "our DFT code", "energy_above_hull_meV_per_atom": 7, "magnetic_order": "none"}, "notes_on_the_results": {"notes": ["VASP then ran DD-RSH-CAM on three of the defect's structures and on the perfect cell, with the atoms held. Those are the states that were stable in r²SCAN or might become so, and the hybrid hasn't tested any other charge. The valence-band top is the perfect cell's highest level, moved by r²SCAN's step from its k-point to the true top, and the gap of 1.9 eV is DD-RSH-CAM's by our DFT code. These values leave out spin–orbit coupling, which narrows the ground state's gap by 0.03 eV. DD-RSH-CAM's share of exact exchange falls from 100% at short range to 12% at long range, which is the inverse of the crystal's electronic permittivity, and is half way between at 0.4 Å. In our tests DD-RSH-CAM gives Cu₂O its measured gap, but makes those of CuCl, CuBr and CuI 0.5 to 0.8 eV too wide.", "As the Fermi level rises through the gap, the defect's charge goes from 0 to −1. (0/−1) lies 0.90 eV above the valence-band top and 1.00 eV below the conduction-band bottom. No positive state was found to be stable in the gap.", "Counting from the valence-band top, the study from r²SCAN's energies, in HSE06's gap of 1.5 eV, has (0/−1) at 0.09 eV. That puts (0/−1) 1.37 eV below HSE06's conduction-band bottom.", "At a charge of −1, it has 4 S at 2.24 Å, where Si had 4 S at 2.15 Å. At a charge of 0, with one unpaired electron and 88% of the atoms' spin on one Cu, it has 4 S at 2.25 Å, where Si had 4 S at 2.15 Å.", "At a charge of 0, DD-RSH-CAM leaves a force of 0.7 eV/Å, net of any in the perfect cell, on an atom, so that state might gain up to some tenths of an eV by relaxing."]}, "run_times": {"this_property": ["Our DFT code, r²SCAN DFPT permittivity and Born charges with their ground state (8 atoms, 245 k-points, 980-point k-mesh for the density and further k-points of its own for the field's response): 59 s on 16 vCPUs (AMD EPYC).", "Our DFT code, RPA@r²SCAN dielectric matrix at one q-point with its ground state (8 atoms, 4 k-points, 691 empty bands, 150 eV screening cutoff): 12 s on 16 vCPUs (AMD EPYC).", "Our DFT code, DD-RSH-CAM single point (8 atoms, 5×5×5 k-mesh): 63 s on 16 vCPUs (AMD EPYC).", "Our DFT code, DD-RSH-CAM's screened stand-in single point with band energies (8 atoms, 5×5×5 k-mesh, bands at 2 k-points): 1.7 min on 16 vCPUs (AMD EPYC).", "Our DFT code, r²SCAN single point (8 atoms, 4×4×4 k-mesh): 6 s on 4 vCPUs (AMD EPYC).", "Our DFT code, HSE06 single point with band energies (8 atoms, 5×5×5 k-mesh, bands at 2 k-points): 60 s on 16 vCPUs (AMD EPYC).", "Our DFT code, r²SCAN single point with band energies (8 atoms, 128 k-points, bands at 4 k-points): 11 s on 4 vCPUs (AMD EPYC).", "Our DFT code, r²SCAN DFPT Γ-point phonons, permittivity and Born charges with their ground state (8 atoms, 245 k-points, 980-point k-mesh for the density and further k-points of its own for the field's response): 62 s on 16 vCPUs (AMD EPYC).", "pydefect, finite-size charge corrections, 10 runs: 2 to 3 s each on 4 vCPUs, summing to 22 s.", "Its runs, timed or not, include those on the perfect crystal, and the semilocal search for the defect's structures."]}}